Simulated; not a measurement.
{"formula": "GeV2S4", "space_group": "C2/m", "property": "orbital make-up of the electronic states", "method": {"name": "r²SCAN, with Löwdin's projections of the states", "program": "our DFT code", "known_error": "In our tests on 61 crystals, our DFT code and VASP agreed within 0.05 eV on a centre and 1 point on a share nine times in ten, but another choice of orbitals often changes a share by 10 to 60% of itself, and typically moves a centre by 0.1 eV, or by 0.3 for an early metal's d and 0.7 for a metal's p."}, "notes": ["Our DFT code projects the states on free atoms' orbitals, made orthogonal by Löwdin's method, and our own script averages over energy, so counts and shares are approximate.", "A shell's centre is the mean energy of the middle 80% of its filled states, over all its element's atoms, and its marks are the means around their 10% and 90% points. Its count includes its share of the bonds, so a formally empty shell has one too.", "Energies are from the Fermi level, and states are counted down to −17 eV. A shell may have gaps between its marks, so its centre is a mean and needn't be a level. Weight in a distant band can pull a mark far out, and the centre too.", "Densities of states are of both spins, and are converged to about 5%, except beside narrow peaks and in dips. Those at the Fermi level are averaged over about 0.1 eV, so beside a steep edge they take in its tail.", "The rest of the states lies in shells that aren't named, such as most elements' outer s, or in no orbital, as between the atoms. Most metals' empty p shells aren't projected on, so their neighbours' counts and shares take in part of that weight.", "The remaining notes are on the crystal's structure and ground state.", "Without a U, r²SCAN can turn an insulating sulfide or selenide with moments into a metal, as r²SCAN did GaV₄S₈ in our tests, though most such metals had no gap in HSE06 either.", "r²SCAN can give a metal moments that are too large, or that the real one lacks, and can choose the wrong order."], "caution": "The crystal's structure or ground state is in some doubt; see the notes after the results.", "values": {"filled_shells": {"Ge 4s": {"electrons_per_atom": 1.8, "centre_eV": -7.01, "lower_mark_eV": -12.1, "upper_mark_eV": -1.2}, "Ge 4p": {"electrons_per_atom": 1.8, "centre_eV": null, "lower_mark_eV": null, "upper_mark_eV": -2.0}, "V 3d": {"electrons_per_atom": 3.7, "centre_eV": -2.05, "lower_mark_eV": -5.8, "upper_mark_eV": -0.4}, "S 3p": {"electrons_per_atom": 4.6, "centre_eV": -3.7, "lower_mark_eV": -6.0, "upper_mark_eV": -1.7}}, "states_at_the_fermi_level_per_eV_per_atom": 0.14, "mean_states_per_eV_per_atom_in_ranges_from_the_fermi_level": {"−1.5 to 0 eV": 0.53, "−0.3 to 0 eV": 0.23, "0 to 0.3 eV": 0.26, "0 to 1.5 eV": 0.3}, "shares_at_the_fermi_level_percent": {"V 3d": 66, "S 3p": 24, "Ge 4s": 5, "Ge 4p": 3, "the rest": 3}, "states_at_the_fermi_level_per_eV_per_atom_of_its_element": {"Ge 4s": 0.047, "Ge 4p": 0.026, "V 3d": 0.32, "S 3p": 0.057}}, "structure": {"cell": {"a": 13.413, "b": 3.454, "c": 5.974, "beta": 112.6}, "sites": [["Ge", "2a", 0, 0, 0], ["V", "4i", 0.263, 0, 0.2967], ["S", "4i", 0.1276, 0, 0.4623], ["S", "4i", 0.3518, 0, 1.0023]], "relaxed_in": "r²SCAN", "starting_structure": "a calculated one from the Alexandria database"}, "ground_state": {"method": "r²SCAN", "program": "our DFT code", "energy_above_hull_meV_per_atom": 92, "magnetic_order": "antiferromagnetic", "kind_of_order_is_decided_in_this_method": false}, "notes_on_the_results": {"notes": ["Part of Ge 4p lies far down, among the s bands, which pull its lower mark down to −13.7 eV, and can pull its centre too, which comes out at −6.04 eV, so neither is given as a value.", "Within 1.5 eV of the Fermi level the density of states, per eV and atom and averaged over about 0.1 eV, is highest (0.98) at −0.45 eV. It stays above half of that from −0.93 to −0.28 eV. Within 1.5 eV of the Fermi level it is lowest (0.060) at +1.05 eV.", "The remaining notes are on the crystal's structure and ground state.", "The magnetic order is undecided, since the lowest states are too close to rank with confidence.", "A non-collinear magnetic order, of which none was calculated, is likely to be lower.", "In its magnetic order, a distortion strains the crystal by up to 0.9% and shifts atoms by up to 0.05 Å, which is averaged out in the structure that is given."]}, "run_times": {"this_property": ["Our DFT code, r²SCAN single point with density of states (14 atoms, 252 k-points, 1,320-point k-mesh for the density of states, spin-polarised): 1.9 min on 16 vCPUs (AMD EPYC)."]}}